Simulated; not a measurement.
{"formula": "BaFe2(PO4)2", "space_group": "P1", "property": "relaxed structure and formation energy", "method": {"name": "r²SCAN+U (U = 2.5 eV on Fe)", "program": "dft", "known_error": "On oxides and halides with a U in our tests, it missed measured formation enthalpies by 0.03 eV per atom and volumes by 1% on average. Its competing phases and elements may have used any of our builds. Put on one zero, their energies agreed within 0.13 meV per atom in nine of ten, but about one magnetic run in fifty ended in another state."}, "notes": ["A learned potential took the relaxation's first steps, and DFT finished it. No distortion of lower symmetry was looked for, except any that an order of spins or orbitals brings, so the crystal may be unstable against one.", "The hull is built from a list of measured and predicted phases of these elements, in the same method. Most of those were relaxed by a learned potential and then loosely by DFT, which in a few left the potential's cell as it was.", "The energies of the metals with a U, and of O₂, F₂ and Cl₂, each have a shift that is fitted to measured formation enthalpies.", "A label such as Fe1 counts that element's sites, in the structure's order.", "The formation energy is relative to bcc Ba, Fe's fitted energy, black P (measured enthalpies usually start from red P or else from white P, which lies higher) and O₂'s fitted energy.", "Its gap is called direct or indirect in the zone of the magnetic cell, which is twice as large as the crystal's primitive cell and folds its bands.", "In our tests on oxides, the gap in r²SCAN with a U missed measured ones by 0.5 eV on average, and was about as often too wide as too narrow.", "r²SCAN+U can choose the wrong magnetic order, or give one to a crystal that really has none.", "With a U, an order of the d orbitals can distort a crystal far more than it really does."], "caution": "Some of these results are doubtful; see the notes after them.", "structure": {"cell": {"a": 4.882, "b": 4.887, "c": 8.27, "alpha": 73.25, "beta": 73.7, "gamma": 60.16}, "sites": [["Ba", "1a", 0, 0, 0], ["Fe", "1a", 0.1728, 0.1665, 0.4898], ["Fe", "1a", 0.8265, 0.8405, 0.5106], ["P", "1a", 0.4232, 0.4301, 0.7279], ["P", "1a", 0.5822, 0.5792, 0.2728], ["O", "1a", 0.1552, 0.4438, 0.6528], ["O", "1a", 0.2579, 0.853, 0.3394], ["O", "1a", 0.3497, 0.3614, 0.9215], ["O", "1a", 0.4347, 0.7567, 0.6679], ["O", "1a", 0.5769, 0.2495, 0.3419], ["O", "1a", 0.6369, 0.6411, 0.0791], ["O", "1a", 0.7536, 0.1609, 0.665], ["O", "1a", 0.8579, 0.5733, 0.3352]], "relaxed_in": "r²SCAN+U (U = 2.5 eV on Fe)", "before_relaxation": {"source": "a calculated one from the Materials Project", "space_group": "R-3", "cell": {"a": 4.945, "c": 23.903}, "sites": [["Ba", "3a", 0, 0, 0], ["Fe", "6c", 0, 0, 0.1701], ["P", "6c", 0, 0, 0.4252], ["O", "6c", 0, 0, 0.3612], ["O", "18f", 0.0127, 0.3064, 0.5532]]}}, "values": {"formation_energy_eV_per_atom": -2.533, "energy_above_hull_meV_per_atom": 0, "band_gap_eV": 3.09, "gap_is_direct": true, "least_direct_gap_eV": 3.09, "density_g_per_cm3": 4.51, "volume_Å3_per_atom": 12.43, "magnetic_order": "antiferromagnetic", "kind_of_order_is_decided_in_this_method": true, "net_moment_μB_per_formula_unit": 0.0, "dimensions_of_bonding": 3, "is_polar": true, "nearest_neighbours_Å": {"P–O": 1.51, "Fe–O": 2.06, "Ba–O": 2.86}, "neighbours": {"Ba": "12 O at 2.86 to 3.22 Å", "Fe1 and Fe2": "6 O at 2.06 to 2.20 Å and 2 Fe at 2.79 to 2.80 Å [FeO₆ octahedron, angles 84 to 100°]", "P1 and P2": "4 O at 1.51 to 1.56 Å", "O1, O2, O4, O5, O7 and O8": "1 P at 1.55 to 1.56 Å, 2 Fe at 2.06 to 2.20 Å and 1 Ba at 3.07 to 3.22 Å", "O3 and O6": "1 P at 1.51 Å and 3 Ba at 2.86 to 2.92 Å"}, "shortest_distances_of_other_pairs_Å": {"Ba–P": 3.51, "Ba–Fe": 3.98}, "lowest_mixture_of_other_formulas": [{"formula": "Fe3(PO4)2", "space_group": "P2_1/c", "share_of_atoms": 0.667, "formation_energy_eV_per_atom": -2.156, "structure_is_from": "the Materials Project"}, {"formula": "Ba3(PO4)2", "space_group": "R-3m", "share_of_atoms": 0.333, "formation_energy_eV_per_atom": -3.242, "structure_is_from": "the Materials Project"}], "energy_above_that_mixture_meV_per_atom": -15}, "measured": ["Measured on BaFe2(PO4)2 (R-3): optical gap 1.5 eV (optical spectroscopy)."], "notes_on_the_results": {"notes": ["The crystal's relaxation began in space group R-3 with 13 atoms in the primitive cell, and didn't keep that symmetry.", "Through its 12 O, Ba shares faces with 2 Fe, edges with 6 Ba and 6 P, and corners with 6 Fe. Through its 6 O, each Fe shares a face with 1 Ba, edges with 3 Fe, and corners with 3 Ba and 6 P. Through its 4 O, each P shares edges with 3 Ba, and corners with 6 Fe.", "Another structure of this formula, one from the Materials Project in space group R-3, lies 2 meV per atom above the crystal, which counts as a tie, and has nearly the same volume.", "Occupations of the d shells' natural orbitals, out of 1 for each spin, with U = 2.5 eV on Fe: Fe1, majority 1.00 × 3, 0.99 × 2 and minority 0.97, 0.11, 0.08, 0.05, 0.04; Fe2, majority 1.00 × 3, 0.99 × 2 and minority 0.97, 0.11, 0.08, 0.05, 0.04.", "The electrons with a U may settle in several states, and this is the lowest that a search found in this cell. The orbitals with a U have less symmetry than the starting structure, and the atoms were free to follow."]}, "run_times": {"relaxation_and_ground_state": ["The learned potential PET-OMat, first guess at the structure, which DFT may not use (13 atoms): 6 s on 4 vCPUs (Intel Xeon).", "r²SCAN+U single point (13 atoms, 64 k-points, spin-polarised): 16 s on 4 vCPUs (AMD EPYC).", "r²SCAN+U search for the lowest filling of the orbitals, 3 runs (spin-polarised, light settings): from 47 s (26 atoms, 12 k-points) to 3.4 min (13 atoms, 25 k-points) on 4 vCPUs (AMD EPYC), summing to 6.0 min.", "r²SCAN+U single point, 15 runs: from 12 s (13 atoms, 60 k-points, light settings) to 79 s (13 atoms, 64 k-points, spin-polarised) on 4 vCPUs (AMD EPYC), summing to 8.5 min.", "r²SCAN+U single point, 16 runs (spin-polarised, light settings): from 12 s (26 atoms, 30 k-points) to 20 s (26 atoms, 40 k-points) on 16 vCPUs (AMD EPYC), summing to 4.5 min.", "r²SCAN+U relaxation, 6 runs (spin-polarised): from 25 s (13 atoms, 64 k-points, 6 steps) to 94 s (26 atoms, 128 k-points, 2 steps) on 16 vCPUs (AMD EPYC), summing to 4.7 min.", "r²SCAN+U single point with band energies, 2 runs (26 atoms, 128 k-points, spin-polarised): 64 s (bands at 24 k-points) and 98 s (bands at 136 k-points) on 16 vCPUs (AMD EPYC).", "Together these used 4.1 vCPU-hours."]}}